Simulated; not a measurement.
{"formula": "Fe3Co", "space_group": "P2/m", "property": "relaxed structure and formation energy", "method": {"name": "r²SCAN", "program": "dft", "known_error": "On magnetic metals in our tests, it missed measured formation enthalpies by 0.08 eV per atom and volumes by 2% on average. Its competing phases and elements may have used any of our builds. Put on one zero, their energies agreed within 0.13 meV per atom in nine of ten, but about one magnetic run in fifty ended in another state."}, "notes": ["A learned potential took the relaxation's first steps, and DFT finished it. No distortion of lower symmetry was looked for, except any that an order of spins or orbitals brings, so the crystal may be unstable against one.", "The hull is built from a list of measured and predicted phases of these elements, in the same method. Most of those were relaxed by a learned potential and then loosely by DFT, which in a few left the potential's cell as it was.", "In our tests the cohesive energies of 22 transition metals missed by 0.4 eV per atom on average, and a compound carries its elements' errors in proportion.", "The states at the Fermi level are averaged over about 0.1 eV.", "A label such as Fe1 counts that element's sites, in the structure's order.", "The formation energy is relative to ferromagnetic bcc Fe and ferromagnetic fcc Co (lower in r²SCAN than its usual form).", "r²SCAN puts the magnetic metals Cr, Fe and Co too low in energy beside many of their compounds, so one that has been made can seem unstable, most of all where that element is among its competing phases. In our tests, the formation energies of CoSb, Co₂P, Zr₂Co, HfCo₂, FeGe, FeSi and Cr₃Si lay about 0.1 to 0.2 eV per atom above measured ones, but those of Pt's alloys with Cr or Fe (CrPt₃, FePt, FePt₃ and Fe₃Pt) lay about as far below.", "r²SCAN can give a metal moments that are too large, or that the real one lacks, and can choose the wrong order."], "values": {"formation_energy_eV_per_atom": -0.101, "energy_above_hull_meV_per_atom": 29, "cohesive_energy_eV_per_atom": 4.78, "band_gap_eV": 0.0, "states_at_fermi_level_per_eV_per_atom": 0.33, "unenhanced_sommerfeld_coefficient_mJ_per_K2_per_mol_of_atoms": 0.77, "density_g_per_cm3": 8.2, "volume_Å3_per_atom": 11.47, "magnetic_order": "ferromagnetic", "kind_of_order_is_decided_in_this_method": true, "net_moment_μB_per_formula_unit": 9.81, "dimensions_of_bonding": 3, "is_polar": false, "nearest_neighbours_Å": {"Fe–Co": 2.45, "Fe–Fe": 2.45}, "neighbours": {"Fe1": "4 Co (2 at 2.45 and 2 at 2.85 Å) and 10 Fe (6 at 2.47 and 4 at 2.83 Å)", "Fe2": "10 Fe (6 at 2.45 to 2.47 and 4 at 2.82 to 2.88 Å) and 4 Co (2 at 2.45 and 2 at 2.85 Å)", "Co": "12 Fe (6 at 2.45 and 6 at 2.85 Å) and 2 Co at 2.47 Å"}, "lowest_mixture_of_other_formulas": [{"formula": "Fe5Co2", "space_group": "R-3m", "share_of_atoms": 0.583, "formation_energy_eV_per_atom": -0.146, "structure_is_from": "Alexandria"}, {"formula": "Fe4Co", "space_group": "I4/mmm", "share_of_atoms": 0.417, "formation_energy_eV_per_atom": -0.109, "structure_is_from": "Alexandria"}], "energy_above_that_mixture_meV_per_atom": 29}, "measured": ["Measured on Fe0.75Co0.25 (alloy, Im-3m): saturation moment per atom 2.45 μB (magnetization).", "Measured on Fe3Co (phase not stated): saturation moment per atom 2.5 μB (approximate peak value of Fe-Co alloys near this composition)."], "structure": {"cell": {"a": 2.473, "b": 4.007, "c": 4.708, "beta": 100.41}, "sites": [["Fe", "1a", 0, 0, 0], ["Fe", "2n", 0.2592, 0.5, 0.7492], ["Co", "1g", 0.5, 0, 0.5]], "relaxed_in": "r²SCAN", "before_relaxation": {"source": "a calculated one from the Alexandria database", "space_group": "P2/m", "cell": {"a": 2.48, "b": 4.005, "c": 4.723, "beta": 100.48}, "sites": [["Fe", "1a", 0, 0, 0], ["Fe", "2n", 0.2539, 0.5, 0.75], ["Co", "1g", 0.5, 0, 0.5]]}}, "notes_on_the_results": {"notes": ["Another structure of this formula, one from the Materials Project in space group P4/mmm, lies 24 meV per atom below the crystal. That structure has a formation energy of −0.125 eV per atom and 11.5 Å³ per atom, and is listed with 4 atoms in its primitive cell. On its own mesh of k-points, that structure's gap is zero in r²SCAN."]}, "run_times": {"relaxation_and_ground_state": ["The learned potential PET-OMat, first guess at the structure, which DFT may not use (4 atoms): 10 s on 4 vCPUs (AMD EPYC).", "r²SCAN single point, 10 runs (4 atoms): from 10 s (200 k-points, spin-polarised) to 34 s (1,008 k-points, spin-polarised, light settings) on 4 vCPUs (AMD EPYC), summing to 3.1 min.", "r²SCAN single point, 17 runs (8 atoms, spin-polarised): from 7 s (480 k-points, light settings) to 18 s (960 k-points) on 16 vCPUs (AMD EPYC), summing to 3.3 min.", "r²SCAN relaxation, 5 runs (spin-polarised): from 12 s (4 atoms, 832 k-points, 7 steps) to 54 s (8 atoms, 416 k-points, 10 steps) on 16 vCPUs (AMD EPYC), summing to 2.9 min.", "r²SCAN single point with band energies, 2 runs (4 atoms, 4,620 k-points, bands at 590 k-points, spin-polarised): 22 to 29 s each on 16 vCPUs (AMD EPYC).", "Together these used 2.1 vCPU-hours."]}}